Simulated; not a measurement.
{"formula": "Sr3In3Ga2", "space_group": "Cmcm", "property": "optical response and colour of a metal", "method": {"name": "r²SCAN", "program": "dft", "known_error": "In our tests on 21 metals, its reflectance near 633 nm missed the measured one by 4 percentage points in the median, but by 19 to 28 in copper, TiN and AuAl₂, and in an earlier test by 38 in VN."}, "notes": ["The spectrum is that of independent particles, without local fields or spin–orbit coupling. The free electrons' damping isn't calculated, but taken as 0.1 eV. The transitions between bands are smeared by 0.1 eV, and their lifetimes, which would smooth peaks and dips, are left out.", "A reflectance is a flat surface's at normal incidence, and the colour is that of its mirror reflection in daylight. They and ε are means over polarisations. The film is free-standing and has that mean ε, and the sunlight is AM1.5G. The sphere is far smaller than the wavelength, and a value for a range is a mean over photon energy.", "The lowest plasmon is taken as the first energy at which ε₁ rises through zero with an ε₂ under 2, or under 5 if that zero is sharp. The strongest peak of energy loss can lie far higher. Over 8 eV ε₁ often grazes zero, so the plasmon can be many eV wide, and another zero could have counted. Its energy hasn't been tested against measurement."], "values": {"unscreened_plasma_energy_of_free_electrons_eV": 2.64, "least_unscreened_plasma_energy_over_polarisations_eV": 2.04, "polarisation_of_plasmon_and_onset": "along a", "lowest_plasmon_eV": 11.05, "interband_onset_eV": null, "reflectance_percent": {"450 nm": 61, "550 nm": 59, "633 nm": 56, "650 nm": 56}, "permittivity_at_633_nm": {"ε1": 3.6, "ε2": 26}, "interband_ε2": {"0.5 eV": 21, "0.75 eV": 27, "1 eV": 21, "1.25 eV": 23, "1.5 eV": 25, "2 eV": 25, "3 eV": 14, "5 eV": 4.2}, "colour_CIELAB": {"L*": 81, "a*": -3, "b*": -2, "C*": 4}, "sunlight_absorbed_by_an_opaque_piece_percent": 44, "daylight_through_a_10_nm_film_percent": 16, "width_of_hyperbolic_range_eV": 0.0, "absorption_of_a_small_sphere_in_water_um2_per_um3": {"400 to 700 nm": 13, "700 to 1350 nm": 4.1}, "mean_interband_ε2_from_800_to_2500_nm": 23}, "structure": {"cell": {"a": 4.798, "b": 11.684, "c": 16.451}, "sites": [["Sr", "4c", 0, 0.134, 0.25], ["Sr", "8f", 0, 0.4148, 0.1086], ["In", "4c", 0, 0.8391, 0.25], ["In", "8f", 0, 0.1267, 0.0335], ["Ga", "8f", 0, 0.2887, 0.6027]], "relaxed_in": "r²SCAN", "starting_structure": "a calculated one from the Materials Project"}, "ground_state": {"method": "r²SCAN", "program": "dft", "energy_above_hull_meV_per_atom": 28, "magnetic_order": "none"}, "notes_on_the_results": {"notes": ["The free electrons' plasma energy is 2.64 eV (3.5 along a, 2.0 along b and 2.1 along c). The plasmon is given for light polarised along a, where the crystal conducts best. That polarisation's ε₁ first rises through zero at 0.66 eV, but with an ε₂ of 28 that is too damped to count as a plasmon. The lowest zero that is sharp, or has little loss, is the plasmon at 11.05 eV.", "Up to 8 eV, the mean ε₂ of the transitions between bands has local peaks of 28 at 0.7 eV and 29 at 1.7 eV. For light polarised along a, the ε₂ of the transitions between bands is already over 1 at 0.3 eV, the lowest energy that is looked at, so no onset is given. A clear window, in which it stays under 1 just above the plasmon, is looked for only where the plasmon lies under 5 eV.", "At 633 nm, depending on the polarisation, it reflects 50% along a, 59% along b and 58% along c, a contrast of 9 points.", "The absorption of a small sphere of it in water has no strong, clear peak between 0.5 and 5 eV, but rises to 125 μm² per μm³ by 5 eV. The sphere's plasmon needs ε₁ near −3.5 and a small ε₂.", "From 0.32 eV to 0.66 eV, ε₁ is negative for one polarisation and positive for another, and that is the widest of several such stretches. But to count as hyperbolic it has to be larger in size than ε₂ in both, and no such range is 0.05 eV wide. Within that stretch it comes nearest at 0.44 eV, where ε is −28 + 32i along a, 5.3 + 31i along b and 22 + 25i along c."]}, "run_times": {"this_property": ["r²SCAN single point with independent-particle optics (16 atoms, 180 k-points, 251 bands, k·p interpolation between the k-points): 1.8 min on 16 vCPUs (AMD EPYC)."]}}